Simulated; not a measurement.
{"formula": "Ba2Pd6ZnBi", "space_group": "C2/m", "property": "relaxed structure and formation energy", "method": {"name": "r²SCAN", "program": "our DFT code", "known_error": "On alloys and other crystals with few anions or none in our tests, it missed measured formation enthalpies by 0.05 eV per atom and volumes by 1.5% on average. Its competing phases and elements may have used any of our builds. Put on one zero, their energies agreed within 0.13 meV per atom in nine of ten, but about one magnetic run in fifty ended in another state."}, "notes": ["A learned potential took the relaxation's first steps, and DFT finished it. No distortion of lower symmetry was looked for, except any that an order of spins or orbitals brings, so the crystal may be unstable against one.", "The values with spin–orbit coupling rest on a further run, with no atom moved. All the others leave it out. In our tests on six compounds, our DFT code and VASP differed by 0.01 eV per atom on average in the coupling's effect on the formation energy.", "The hull is built from a list of measured and predicted phases of these elements, in the same method. Most of those were relaxed by a learned potential and then loosely by DFT, which in a few left the potential's cell as it was.", "In our tests the cohesive energies of 22 transition metals missed by 0.4 eV per atom on average, and a compound carries its elements' errors in proportion.", "Without spin–orbit coupling, which lowers free atoms of Tl, Pb, Bi and Po, the cohesive energy is too high.", "The states at the Fermi level are averaged over about 0.1 eV.", "A label such as Pd1 counts that element's sites, in the structure's order.", "Our list of phases has no other structure of this formula, so none was compared."], "values": {"formation_energy_eV_per_atom": -0.525, "energy_above_hull_meV_per_atom": 85, "cohesive_energy_eV_per_atom": 3.77, "band_gap_eV": 0.0, "states_at_fermi_level_per_eV_per_atom": 0.43, "unenhanced_sommerfeld_coefficient_mJ_per_K2_per_mol_of_atoms": 1.02, "density_g_per_cm3": 8.42, "volume_Å3_per_atom": 23.41, "magnetic_order": "none", "formation_energy_with_spin_orbit_eV_per_atom": -0.513, "band_gap_with_spin_orbit_eV": 0.0, "states_at_fermi_level_with_spin_orbit_per_eV_per_atom": 0.43, "dimensions_of_bonding": 3, "is_polar": false, "nearest_neighbours_Å": {"Pd–Zn": 2.56, "Pd–Bi": 2.69, "Ba–Pd": 3.29}, "neighbours": {"Ba": "11 Pd at 3.29 to 3.63 Å, 2 Zn at 3.65 Å and 2 Bi at 3.77 Å [1 more Bi at 4.50 Å]", "Pd1": "1 Zn at 2.56 Å, 4 Pd (2 at 2.67 and 2 at 2.78 Å), 1 Bi at 2.77 Å and 3 Ba (2 at 3.29 and 1 at 3.48 Å) [2 more Pd at 3.40 Å]", "Pd2": "1 Zn at 2.56 Å, 4 Pd at 2.67 to 2.98 Å, 1 Bi at 2.69 Å and 4 Ba at 3.32 to 3.63 Å", "Zn": "6 Pd at 2.56 Å and 4 Ba at 3.65 Å", "Bi": "6 Pd (4 at 2.69 and 2 at 2.77 Å) and 4 Ba at 3.77 Å [2 more Ba at 4.50 Å]"}, "lowest_mixture_of_other_formulas": [{"formula": "BaPd2", "space_group": "Fd-3m", "share_of_atoms": 0.45, "formation_energy_eV_per_atom": -0.648, "structure_is_from": "the Materials Project"}, {"formula": "Pd2Zn", "space_group": "Pnma", "share_of_atoms": 0.3, "formation_energy_eV_per_atom": -0.48, "structure_is_from": "the Materials Project"}, {"formula": "BaPd2Bi2", "space_group": "P2_1/m", "share_of_atoms": 0.25, "formation_energy_eV_per_atom": -0.698, "structure_is_from": "the Materials Project"}], "energy_above_that_mixture_meV_per_atom": 85}, "structure": {"cell": {"a": 12.532, "b": 5.703, "c": 8.761, "beta": 131.6}, "sites": [["Ba", "4i", 0.2619, 0, 0.7199], ["Pd", "4i", 0.2439, 0, 0.0992], ["Pd", "8j", 0.0228, 0.2386, 0.7758], ["Zn", "2a", 0, 0, 0], ["Bi", "2d", 0, 0.5, 0.5]], "relaxed_in": "r²SCAN", "before_relaxation": {"source": "a calculated one from the Alexandria database", "space_group": "C2/m", "cell": {"a": 12.698, "b": 5.776, "c": 8.849, "beta": 132.06}, "sites": [["Ba", "4i", 0.2608, 0, 0.7208], ["Pd", "4i", 0.2446, 0, 0.0965], ["Pd", "8j", 0.0204, 0.2389, 0.7725], ["Zn", "2a", 0, 0, 0], ["Bi", "2d", 0, 0.5, 0.5]]}}, "notes_on_the_results": {"notes": ["The formation energy is relative to bcc Ba, fcc Pd (ferromagnetic in r²SCAN, unlike the real metal; the moments lower that metal by about 10 meV per Pd atom), hcp Zn and rhombohedral Bi.", "No lower state came from starting with parallel spins."]}, "run_times": {"relaxation_and_ground_state": ["The learned potential PET-MAD, first guess at the structure, which DFT may not use (10 atoms): 18 s on 4 vCPUs (AMD EPYC).", "Our DFT code, r²SCAN single point, 2 runs (10 atoms): 16 s (45 k-points, spin-polarised) and 20 s (144 k-points, light settings) on 4 vCPUs (Intel Xeon).", "Our DFT code, r²SCAN single point, 3 runs (10 atoms): from 14 s (144 k-points, spin-polarised, light settings) to 16 s (384 k-points) on 16 vCPUs (Intel Xeon), summing to 45 s.", "Our DFT code, r²SCAN relaxation (10 atoms, 180 k-points, 5 steps): 19 s on 16 vCPUs (Intel Xeon).", "Our DFT code, r²SCAN single point with band energies (10 atoms, 200 k-points, bands at 276 k-points): 31 s on 16 vCPUs (Intel Xeon).", "Our DFT code, r²SCAN single point with density of states (10 atoms, 75 k-points, 600-point k-mesh for the density of states): 15 s on 16 vCPUs (Intel Xeon).", "Our DFT code, r²SCAN+SOC single point with density of states (10 atoms, 75 k-points, 600-point k-mesh for the density of states): 47 s on 16 vCPUs (Intel Xeon).", "Together these used 45 vCPU-minutes."]}}